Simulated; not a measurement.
{"formula": "Pt6Cu5Au", "space_group": "Immm", "property": "Mössbauer parameters", "of": {"nucleus": "197Au"}, "method": {"name": "r²SCAN", "program": "dft", "known_error": "Those of linear gold(I) were 11 to 38% too small, and those of square-planar gold(III) up to 1.9 mm/s off, most of all where the measured one is near zero."}, "notes": ["Spin–orbit coupling is left out, which can move the gradients at and beside Pt and Au. In our tests it moved some heavy elements' by next to nothing, and Bi's in Bi₂Se₃ by over half."], "structure": {"cell": {"a": 3.91, "b": 7.339, "c": 11.695}, "sites": [["Pt", "4g", 0, 0.2303, 0], ["Pt", "8l", 0, 0.2611, 0.3307], ["Cu", "2b", 0, 0.5, 0.5], ["Cu", "4i", 0, 0, 0.1738], ["Cu", "4j", 0.5, 0, 0.3362], ["Au", "2c", 0.5, 0.5, 0]], "relaxed_in": "r²SCAN", "starting_structure": "a calculated one from the Alexandria database"}, "values": {"sites": {"Au": {"isomer_shift_mm_per_s": null, "quadrupole_splitting_mm_per_s": -0.64, "Vzz_1e21_V_per_m2": -5.84, "asymmetry": 0.44, "Vzz_axis": "along b"}}}, "ground_state": {"method": "r²SCAN", "program": "dft", "energy_above_hull_meV_per_atom": 52, "magnetic_order": "none"}, "notes_on_the_results": {"notes": ["The parameters are for atoms at rest. Velocities are for the γ ray of 77.3 keV. The splitting has the sign of eQVzz, for the ground level's tabulated quadrupole moment Q of +547 mb (Stone, IAEA, INDC(NDS)-0833, 2021).", "At Au the isomer shift comes out as +1.03 mm/s.", "At Au, a coarser mesh of k-points changes the quadrupole splitting by 0.04 mm/s.", "By Löwdin's projections in the DFT code, Au's d orbitals hold 9.66 electrons, and dxy + dx²−y² − (dxz + dyz)/2 − dz² is +0.04, with z along the axis of Vzz. These counts move charge from anions to cations, so they compare only between sites with like neighbours, and to about 0.03 electron. A positive imbalance makes Vzz more positive, but uneven p orbitals, which aren't counted, often outweigh it.", "The isomer shift is against a source in Pt, from the density at the nucleus by a straight line that is fitted to the measured shifts of 12 sites. It misses those by nearly a fifth of their range, so the shift isn't given as a value."]}, "run_times": {"this_property": ["r²SCAN single point with electric field gradients (12 atoms, 1,152 k-points): 2.1 min on 4 vCPUs (Intel Xeon).", "r²SCAN single point with electric field gradients on a coarser k-mesh as a check (12 atoms, 540 k-points): 70 s on 4 vCPUs (Intel Xeon).", "r²SCAN single point (12 atoms, 540 k-points): 93 s on 4 vCPUs (Intel Xeon).", "Together these used 19 vCPU-minutes."]}}